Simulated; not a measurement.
{"series": "Capture at the levels of Te_O in α-Al₂O₃", "what_changes": "the charge", "about": "These values are gathered from the members' own records, and the series may have further members that aren't given here. A pair of members is compared in the methods that have both. The methods disagree on it if two put it in opposite orders, each by more than any stated margin, and it's otherwise too close to tell if one is within that margin. Signs are counted likewise. A percentage is null where the mean size is within the margin. Agreement between methods doesn't show that they're right.", "quantities": [{"quantity": "the level above the valence band, in eV", "methods_and_checks": ["DFT, in supercells of 120 to 224 sites, with the screened hybrid HSE06, r²SCAN with 1/ε∞ of exact exchange (DD-r²SCAN), the middle-range hybrid HISS and plain r²SCAN. Each has its own band edges and its own curves, along the line between the two charges' minima. A small v is a vacancy. HSE06's levels passed their lab check, missing 55 measured ones, mostly in Si, Ge and GaN, by 0.13 eV on average (10% of the gap), while HISS's and r²SCAN's failed it. HSE06's differences within a host missed by 0.14 eV, nearly their own mean size, its only three in oxides were about 0.4 eV too shallow, and no gate oxide or silicon nitride was checked."], "members": [{"member": "(+6/+5)", "note": "Its own record has further notes. In Te_O(+6), Te has left its site. In Te_O(+5), Te has left its site. The search for starts, in HSE06 or r²SCAN, met a state well under its own lowest Te_O(+6), at this charge or another, in which the host had rearranged further or another defect had formed. That state wasn't taken as a start.", "HSE06": 1.39, "DD-r²SCAN": 2.32, "HISS": 1.99, "r²SCAN": 0.57}, {"member": "(+5/+4)", "note": "Its own record has further notes. In Te_O(+5), Te has left its site. In Te_O(+4), Te has left its site.", "HSE06": 1.91, "DD-r²SCAN": 2.93, "HISS": 2.47, "r²SCAN": 1.23}, {"member": "(+4/+3)", "note": "+3 is never the stable charge. Its own record has further notes. In Te_O(+4), Te has left its site.", "HSE06": 3.39, "DD-r²SCAN": 4.42, "HISS": 4.08, "r²SCAN": 2.57}, {"member": "(+2/+1)", "HSE06": 3.54, "DD-r²SCAN": 4.49, "HISS": 4.18, "r²SCAN": 2.68}, {"member": "(+1/0)", "HSE06": 3.69, "DD-r²SCAN": 4.71, "HISS": 4.26}, {"member": "(0/-1)", "note": "-1 is never the stable charge. Its own record has further notes.", "HSE06": 7.97, "DD-r²SCAN": 9.07, "HISS": 8.75, "r²SCAN": 7.15}, {"member": "(-1/-2)", "note": "-1 is never the stable charge.", "HSE06": 7.64, "DD-r²SCAN": 9.01, "HISS": 8.52, "r²SCAN": 7.01}]}, {"quantity": "the mean of the two charges' relaxation energies, in eV", "methods_and_checks": ["DFT, in supercells of 120 to 224 sites, with the screened hybrid HSE06, r²SCAN with 1/ε∞ of exact exchange (DD-r²SCAN), the middle-range hybrid HISS and plain r²SCAN. Each has its own band edges and its own curves, along the line between the two charges' minima. A small v is a vacancy. These missed their lab check: 20 in HSE06, mostly in GaN, were too large by 0.17 eV on average (53% of their mean), as an offset and not a factor, though changes within a host were good to 28%."], "members": [{"member": "(+6/+5)", "note": "Its own record has further notes. In Te_O(+6), Te has left its site. In Te_O(+5), Te has left its site.", "HSE06": 1.78, "DD-r²SCAN": 2.06, "HISS": 2.06, "r²SCAN": 1.6}, {"member": "(+5/+4)", "note": "Its own record has further notes. In Te_O(+5), Te has left its site. In Te_O(+4), Te has left its site.", "HSE06": 1.3, "DD-r²SCAN": 1.37, "HISS": 1.38, "r²SCAN": 1.26}, {"member": "(+4/+3)", "note": "+3 is never the stable charge. Its own record has further notes. In Te_O(+4), Te has left its site.", "HSE06": 1.57, "HISS": 1.7}, {"member": "(+2/+1)", "HSE06": 1.75, "DD-r²SCAN": 1.91, "HISS": 1.93, "r²SCAN": 1.65}, {"member": "(+1/0)", "DD-r²SCAN": 1.42, "HISS": 1.44, "r²SCAN": 1.29}, {"member": "(0/-1)", "note": "-1 is never the stable charge. Its own record has further notes. HSE06's, DD-r²SCAN's, HISS's and r²SCAN's rest on an extended curve."}, {"member": "(-1/-2)", "note": "-1 is never the stable charge. HSE06's and r²SCAN's rest on an extended curve.", "HSE06": 1.71, "DD-r²SCAN": 1.87, "HISS": 1.92}]}, {"quantity": "the classical barrier to capturing an electron, in eV, where the level is in the gap and the curves give one under 2.5", "methods_and_checks": ["DFT, in supercells of 120 to 224 sites, with the screened hybrid HSE06, r²SCAN with 1/ε∞ of exact exchange (DD-r²SCAN), the middle-range hybrid HISS and plain r²SCAN. Each has its own band edges and its own curves, along the line between the two charges' minima. A small v is a vacancy. These missed their lab check: half of 16 in HSE06 were 0.12 to 2.3 eV where the measured activation energy is under 0.09, so a high one doesn't show that the real capture is slow."], "members": [{"member": "(+6/+5)", "note": "Its own record has further notes. In Te_O(+6), Te has left its site. In Te_O(+5), Te has left its site. HSE06's is over 2.5."}, {"member": "(+5/+4)", "note": "Its own record has further notes. In Te_O(+5), Te has left its site. In Te_O(+4), Te has left its site. HSE06's is over 2.5."}, {"member": "(+4/+3)", "note": "+3 is never the stable charge. Its own record has further notes. In Te_O(+4), Te has left its site. HSE06's, HISS's and r²SCAN's rest on an extended curve."}, {"member": "(+2/+1)"}, {"member": "(+1/0)"}, {"member": "(0/-1)", "note": "-1 is never the stable charge. Its own record has further notes. HSE06's, DD-r²SCAN's, HISS's and r²SCAN's rest on an extended curve."}, {"member": "(-1/-2)", "note": "-1 is never the stable charge.", "DD-r²SCAN": 0.07}]}, {"quantity": "the classical barrier to capturing a hole, in eV, where the level is in the gap and the curves give one under 2.5", "methods_and_checks": ["DFT, in supercells of 120 to 224 sites, with the screened hybrid HSE06, r²SCAN with 1/ε∞ of exact exchange (DD-r²SCAN), the middle-range hybrid HISS and plain r²SCAN. Each has its own band edges and its own curves, along the line between the two charges' minima. A small v is a vacancy. These missed their lab check: half of 16 in HSE06 were 0.12 to 2.3 eV where the measured activation energy is under 0.09, so a high one doesn't show that the real capture is slow."], "members": [{"member": "(+6/+5)", "note": "Its own record has further notes. In Te_O(+6), Te has left its site. In Te_O(+5), Te has left its site.", "HSE06": 0.0, "HISS": 0.02}, {"member": "(+5/+4)", "note": "Its own record has further notes. In Te_O(+5), Te has left its site. In Te_O(+4), Te has left its site.", "HSE06": 0.08, "r²SCAN": 0.0}, {"member": "(+4/+3)", "note": "+3 is never the stable charge. Its own record has further notes. In Te_O(+4), Te has left its site."}, {"member": "(+2/+1)"}, {"member": "(+1/0)", "note": "HSE06's and HISS's rest on an extended curve."}, {"member": "(0/-1)", "note": "-1 is never the stable charge. Its own record has further notes. HSE06's is over 2.5."}, {"member": "(-1/-2)", "note": "-1 is never the stable charge. HSE06's is over 2.5."}]}]}